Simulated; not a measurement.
{"formula": "BaLa2Ta2N6", "space_group": "I4/mmm", "property": "dielectric response", "method": {"name": "r²SCAN perturbation theory, at 0 K", "program": "dft", "known_error": "In our tests against measurements, in r²SCAN, electronic permittivities were typically 5% off (81 crystals)."}, "notes": ["HSE06, or a U, can also open a gap in a crystal that is really a metal, and an insulator's response then doesn't apply to it.", "The remaining notes are on the crystal's structure and ground state.", "The ground state's two gaps alone don't show whether spin–orbit coupling has inverted the bands."], "caution": "The crystal's structure or ground state is in some doubt; see the notes after the results.", "values": {"static_permittivity": null, "electronic_permittivity": null, "ionic_permittivity": null, "refractive_index": null, "principal_refractive_indices": null, "birefringence": null, "reflectance_below_the_gap": null, "electronic_polarisability_Å3_per_formula_unit": null, "static_permittivity_tensor": null, "electronic_permittivity_tensor": null, "born_charges_e": null, "infrared_active_frequencies_cm-1": null, "permittivity_that_each_adds": null, "other_optical_frequencies_cm-1": null, "highest_polar_longitudinal_frequency_cm-1": null}, "structure": {"cell": {"a": 4.103, "c": 21.107}, "sites": [["Ba", "2a", 0, 0, 0], ["La", "4e", 0, 0, 0.1812], ["Ta", "4e", 0, 0, 0.3895], ["N", "4e", 0, 0, 0.2997], ["N", "8g", 0, 0.5, 0.0963]], "relaxed_in": "r²SCAN", "starting_structure": "a calculated one, made by putting other elements into a structure from the Materials Project or the Crystallography Open Database and relaxing it with the learned potential PET-OMat"}, "ground_state": {"method": "r²SCAN", "program": "dft", "energy_above_hull_meV_per_atom": 25, "magnetic_order": "none"}, "notes_on_the_results": {"notes": ["No permittivity is given. In r²SCAN the crystal has no gap, so it screens a steady field completely.", "The crystal has no gap in r²SCAN, and a separate run found one of 0.49 eV in HSE06. Band gap in HSE06, with spin–orbit coupling: 0.48 eV, against 0.49 eV without it.", "The remaining notes are on the crystal's structure and ground state.", "The ground state's bands, in r²SCAN, touch or overlap only slightly, and that functional can close a real gap."]}}